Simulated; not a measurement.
{"formula": "NaInHfF6", "space_group": "P-31c", "property": "spin–orbit splittings at the band edges", "method": {"name": "r²SCAN with spin–orbit coupling", "program": "dft", "known_error": "In our tests on 11 semiconductors with no atom heavier than tellurium, r²SCAN's split-off energies were typically 5% under the measured ones (in Carrier and Wei, arXiv:cond-mat/0403409), while its gaps are usually too narrow, and its spin splittings have had only one test against measurement (Sakano et al., arXiv:1205.3005)."}, "notes": ["The bands, and so the gap, were made self-consistent with spin–orbit coupling, with no atom moved.", "The crystal has an inversion, which with time reversal keeps every level twofold, so no band's spins are split.", "The remaining notes are on the crystal's structure and ground state.", "The gap of a halide in r²SCAN is typically 25 to 35% too narrow, by our tests."], "values": {"r²SCAN_gap_without_the_coupling_eV": 4.59, "r²SCAN_gap_with_the_coupling_eV": 4.57, "valence_top_at": "Γ", "conduction_bottom_at": "Γ", "valence_spin_splitting_meV": 0, "valence_spin_splitting_coefficient_α_eV_Å": 0, "conduction_spin_splitting_meV": 0, "conduction_spin_splitting_coefficient_α_eV_Å": 0}, "structure": {"cell": {"a": 5.851, "c": 11.158}, "sites": [["Na", "2c", "1/3", "2/3", 0.25], ["In", "2b", 0, 0, 0], ["Hf", "2d", "2/3", "1/3", 0.25], ["F", "12i", 0.0368, 0.3963, 0.6495]], "relaxed_in": "r²SCAN", "starting_structure": "a calculated one from the Alexandria database"}, "ground_state": {"method": "r²SCAN", "program": "dft", "energy_above_hull_meV_per_atom": 68, "magnetic_order": "none"}, "notes_on_the_results": {"notes": ["Without the coupling, neither edge is a threefold level that lies clear of the other bands, so no split-off energy is given."]}, "run_times": {"this_property": ["r²SCAN+SOC single point with band energies (18 atoms, 32 k-points, with a search for the band edges over many further k-points): 15 s on 16 vCPUs (Intel Xeon)."]}}